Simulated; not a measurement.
{"formula": "Al6C3N2", "space_group": "R-3m", "property": "optical response and colour of a metal", "method": {"name": "r²SCAN", "program": "dft", "known_error": "In our tests on 21 metals, its reflectance near 633 nm missed the measured one by 4 percentage points in the median, but by 19 to 28 in copper, TiN and AuAl₂, and in an earlier test by 38 in VN."}, "notes": ["The spectrum is that of independent particles, without local fields or spin–orbit coupling. The free electrons' damping isn't calculated, but taken as 0.1 eV. The transitions between bands are smeared by 0.1 eV, and their lifetimes, which would smooth peaks and dips, are left out.", "A reflectance is a flat surface's at normal incidence, and the colour is that of its mirror reflection in daylight. They and ε are means over polarisations. The film is free-standing and has that mean ε, and the sunlight is AM1.5G. The sphere is far smaller than the wavelength, and a value for a range is a mean over photon energy."], "caution": "Some of these results are doubtful; see the notes after them.", "structure": {"cell": {"a": 3.256, "c": 40.255}, "sites": [["Al", "6c", 0, 0, 0.0873], ["Al", "6c", 0, 0, 0.1893], ["Al", "6c", 0, 0, 0.3087], ["C", "3a", 0, 0, 0], ["C", "6c", 0, 0, 0.1349], ["N", "6c", 0, 0, 0.2637]], "relaxed_in": "r²SCAN", "starting_structure": "a measured one from the Crystallography Open Database"}, "values": {"unscreened_plasma_energy_of_free_electrons_eV": null, "polarisation_of_plasmon_and_onset": "none, as they are those of the mean ε", "lowest_plasmon_eV": null, "interband_onset_eV": 2.9, "reflectance_percent": {"450 nm": 22, "550 nm": 21, "633 nm": 20, "650 nm": 20}, "permittivity_at_633_nm": {"ε1": 6.9, "ε2": 0.21}, "interband_ε2": {"0.5 eV": 0.02, "0.75 eV": 0.19, "1 eV": 0.19, "1.25 eV": 0.14, "1.5 eV": 0.19, "2 eV": 0.22, "3 eV": 1.2, "5 eV": 4.7}, "colour_CIELAB": {"L*": 53, "a*": 0, "b*": -2, "C*": 2}, "sunlight_absorbed_by_an_opaque_piece_percent": 80, "daylight_through_a_10_nm_film_percent": 85, "width_of_hyperbolic_range_eV": 0.0, "absorption_of_a_small_sphere_in_water_um2_per_um3": {"400 to 700 nm": 1.3, "700 to 1350 nm": 0.28}, "mean_interband_ε2_from_800_to_2500_nm": 0.16}, "ground_state": {"method": "r²SCAN", "program": "dft", "energy_above_hull_meV_per_atom": 101, "magnetic_order": "none"}, "notes_on_the_results": {"notes": ["In this method it is a semimetal, whose few free carriers depend on how the Fermi level is smeared. Their plasma energy comes out about 0.4 eV (0.5 across c and 0.0 along c), which is too rough to count as a value, and the plasmon gets none either.", "Up to 8 eV, the mean ε₂ of the transitions between bands has a local peak of 10 at 6.8 eV. It first reaches 1 at 2.90 eV.", "At 633 nm, depending on the polarisation, it reflects 18% across c and 23% along c, a contrast of 5 points.", "The absorption of a small sphere of it in water has no strong, clear peak between 0.5 and 5 eV, but rises to 12 μm² per μm³ by 5 eV. The sphere's plasmon needs ε₁ near −3.5 and a small ε₂.", "The remaining notes are on the crystal's structure and ground state.", "The ground state's bands, in r²SCAN, touch or overlap only slightly, and that functional can close a real gap."]}, "run_times": {"this_property": ["r²SCAN single point with independent-particle optics (11 atoms, 675 k-points, 41 empty bands): 17 min on 4 vCPUs (AMD EPYC)."]}}